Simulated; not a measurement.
{"material": "amorphous Hf₀.₆Nb₀.₄O₂.₂ on monolayer MoS₂", "family": "amorphous insulators on monolayer channels", "design": {"channel": "MoS2", "host": "Hf", "guest": "Nb", "share": 0.4, "nitrogen": 0}, "what": "band alignment of amorphous Hf₀.₆Nb₀.₄O₂.₂ and monolayer MoS₂, as the mean of 16 stacks", "method": "A stack is periodic, with one perfect trigonal prismatic sheet of 12 formula units between the two faces of a film of the insulator. The film was melted and quenched alone by the learned potential PET-MAD, with every mass set to 25 u, and four hydrogens on each face, which extra anions balance (two H₂O in an oxide). Restraints kept it within 21 Å, the anions apart, and each hydrogen on an anion near its face. That potential, with D3's dispersion, laid the sheet on the film and set the stack's height. Then r²SCAN+rVV10 relaxed its atoms for up to about eight steps at Γ, and r²SCAN at one other k-point lined up the sheet and the film's middle by the potentials at their atoms. The insulator's edges are medians over 6 cells of the glass alone, which PET-MAD quenched and r²SCAN relaxed. They are from PBE0 with 1/ε∞ of exact exchange, in one snapshot of PET-MAD's zero-point and 300 K vibrations. The sheet is cut from the 2H crystal, as r²SCAN+rVV10 relaxes that. Its edges are the free sheet's in HSE06, each moved as spin–orbit coupling moves r²SCAN's. The code is our DFT code, but for the crystal, the spin–orbit shifts and the glass's ε∞, which are VASP's. The optical permittivity is from r²SCAN in VASP.", "check_against_measurements": {"summary": "This method failed its check, against 20 barriers for holes by photoemission on MoS₂ and WS₂ of one or more layers. A change of insulator was 1.31 eV off (root mean square), where 0.5 was allowed and predicting no change gives 1.28. The values were 1.0 eV off, and the worst, one each of TiO₂ and ZnO, 2.5 eV. Three changes of channel on silica were 0.95 eV off, against 0.57. Six conduction edges by internal photoemission were from 0.4 eV too low to 1.4 eV too high. These figures are from before hydrogen was tethered to the anions in the melt. The channel's gap, which the barrier for electrons subtracts, is unchecked, as are the density, the permittivity and the bonds.", "properties": {}}, "caveats": ["The barriers rest on the dipoles of the film's faces, which the potential and the assumed amount of hydrogen set, and the standard errors leave that out. The potential feels no long-range field, and nothing keeps a film unpolarised. So a stack's barriers are for the film's middle, between faces whose own can differ by 2 eV. An insulator that is grown on a sheet may meet it quite differently, and its screening of the sheet's gap isn't included.", "A stack has a gap if r²SCAN gives it over 0.3 eV at its one k-point. The others are averaged in, and the mean is unsound if they are the majority.", "By our own rule, a cell is partly crystallised if its cations' strongest Bragg peak is over half a perfect crystal's. Glassy ones have 0.15 to 0.4 of it, and some lie between.", "The hybrid's gaps of these glasses can miss those of real films by about 2 eV either way. Silica's is 9.9 eV against a measured 8.9 (Afanas'ev and Stesmans, 2000).", "The quick quench leaves defects in some films, such as molecules of water, or silicon with under four anions."], "against_photoemission": "This very pair wasn't compared. In the check's Hf₀.₆₄Al₀.₃₆O₁.₈₂ on multilayer MoS₂, the barrier for holes is 0.34 eV below one group's measured value. In the check's HfO₂ on multilayer MoS₂, the barrier for holes is 0.19 eV above the median of 2 series of measurements (whose values span 0.2 eV). This design may miss by another amount.", "percent_of_stacks_with_a_gap": 100.0, "channel_gap_ev": 2.088, "values": {"electron_barrier_ev": 1.162, "hole_barrier_ev": 2.266, "insulator_gap_ev": 5.517, "density_g_cm3": 6.234, "optical_permittivity": 3.92}, "standard_errors_of_sampling": {"electron_barrier_ev": 0.103, "hole_barrier_ev": 0.097, "insulator_gap_ev": 0.083, "density_g_cm3": 0.124, "optical_permittivity": 0.068}, "standard_deviation_between_stacks_ev": 0.327, "with_the_glass_edges_from": {"r2scan": {"electron_barrier_ev": 0.432, "hole_barrier_ev": 1.367}, "hse06": {"electron_barrier_ev": 0.815, "hole_barrier_ev": 2.073}, "dielectric_dependent_pbe0_at_rest": {"electron_barrier_ev": 1.21, "hole_barrier_ev": 2.459}}, "partly_crystallised_but_counted_with_the_rest": {"stacks": "0 of 16", "cells_of_the_glass": "0 of 6"}, "estimate_for_four_sheets": {"how": "No such stack was calculated. Four free sheets' edges are placed by the potentials at their outermost sheet's atoms, in the monolayer's line-up. They are from a 6×6 k-mesh, which can widen the gap by about 0.1 eV.", "electron_barrier_ev": 1.17, "hole_barrier_ev": 2.806, "channel_gap_ev": 1.541}, "definitions": "The barrier for holes is the channel's valence edge less the insulator's, and that for electrons is the insulator's conduction edge less the channel's. By our own rule, the glass's valence edge passes over one filled level for every 20 anions, which in oxides usually puts it 0.2 to 0.7 eV under the highest, and with nitrogen can put it further. Its conduction edge passes over up to as many empty levels that are spread over fewer than ten atoms.", "run_times": ["r²SCAN and HSE06 on the channel in our DFT code, 2 runs (3 to 12 atoms): 8 to 30 s each on 16 vCPUs (AMD EPYC, Intel Xeon).", "melt, quench and vibrations of the glass with PET-MAD, 6 runs (96 atoms): 1,964 to 2,461 s each on 4 vCPUs (AMD EPYC).", "r²SCAN relaxation of the glass in our DFT code, 6 runs (96 atoms): 124 to 821 s each on 16 vCPUs (AMD EPYC).", "levels of the glass in our DFT code, once with HSE06 and twice with dielectric-dependent PBE0, 6 runs (96 atoms): 454 to 756 s each on 16 vCPUs (AMD EPYC, Intel Xeon).", "melt and quench of the film with PET-MAD, 16 runs (124 atoms): 992 to 2,353 s each on 4 vCPUs (AMD EPYC, Intel Xeon).", "relaxation of the sheet on the film with PET-MAD and D3, 16 runs (160 atoms): 532 to 794 s each on 4 vCPUs (AMD EPYC).", "r²SCAN+rVV10 relaxation of the stack in our DFT code, 16 runs (160 atoms): 77 to 261 s each on 16 vCPUs (AMD EPYC, Intel Xeon)."]}